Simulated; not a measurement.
{"formula": "La2OSeF2", "space_group": "R-3m", "property": "effective masses", "method": {"name": "r²SCAN without spin–orbit coupling or phonons, as the bare bands' conductivity masses, averaged over each edge's carriers at 300 K", "program": "The DFT code and BoltzTraP2 26.3.1", "known_error": "In our tests against HSE06 with spin–orbit coupling, r²SCAN's mean masses were 8% off for the electrons of 12 semiconductors and 13% off for the holes of nine, which were mostly too light."}, "notes": ["A carrier's mass is the harmonic mean over directions.", "The distance to the next band is the least at one k-point, among the states within 0.1 eV of the edge.", "Values are capped at 50 mₑ. A heavier mass is only rough, and the interpolation's noise can make it far too light.", "Coordinates of k are in the reciprocal axes of the conventional cell.", "The remaining notes are on the crystal's structure and ground state.", "The gap in r²SCAN is typically 20 to 30% too narrow, by our tests."], "caution": "The crystal's structure or ground state is in some doubt; see the notes after the results.", "values": {"electron_mass_mₑ": 1.7, "electron_masses_by_direction_mₑ": {"in the ab plane": 1.1, "along c": "over 50"}, "electron_density_of_states_mass_mₑ": 3.4, "effective_density_of_conduction_states_at_300_K_per_cm3": 1.5e+20, "conduction_bottom_at": "near k = (0.33, 0.33, 0)", "distance_to_the_next_conduction_band_eV": 0.38, "hole_mass_mₑ": 1.7, "hole_masses_by_direction_mₑ": {"in the ab plane": 1.1, "along c": "over 50"}, "hole_density_of_states_mass_mₑ": 3.4, "effective_density_of_valence_states_at_300_K_per_cm3": 1.6e+20, "valence_top_at": "Γ", "distance_to_the_next_valence_band_eV": 0.0}, "structure": {"cell": {"a": 4.154, "c": 44.635}, "sites": [["La", "6c", 0, 0, 0.1332], ["La", "6c", 0, 0, 0.2934], ["O", "6c", 0, 0, 0.1862], ["Se", "6c", 0, 0, 0.4207], ["F", "6c", 0, 0, 0.0358], ["F", "6c", 0, 0, 0.348]], "relaxed_in": "r²SCAN", "starting_structure": "a calculated one from the Open Quantum Materials Database"}, "ground_state": {"method": "r²SCAN", "program": "dft", "energy_above_hull_meV_per_atom": 16, "magnetic_order": "none"}, "notes_on_the_results": {"notes": ["Electrons, whose edge lies at a point near k = (0.33, 0.33, 0): 1.14 mₑ in the ab plane and 240 along c, with a harmonic mean of 1.71. Their density-of-states mass, with all bands and valleys, is 3.36 mₑ. At the edge's own wavevector, the next band lies 0.53 eV higher. Among the states within 0.1 eV of the edge, that vertical distance falls to about 0.38 eV.", "Holes, whose edge lies at Γ: 1.11 mₑ in the ab plane and 190 along c, with a harmonic mean of 1.67. Their density-of-states mass, with all bands and valleys, is 3.37 mₑ. Two bands meet at the edge.", "The remaining notes are on the crystal's structure and ground state.", "The crystal lies 16 meV per atom above another structure of this formula, one from OQMD in space group P6_3/m."]}, "run_times": {"this_property": ["r²SCAN single point with band energies, 2 runs (12 atoms, 49 k-points): 4 s (bands at 2 k-points) and 15 s (bands at 30 k-points) on 4 vCPUs (AMD EPYC).", "r²SCAN single point with band energies, 4 runs (12 atoms, 49 k-points): from 7 s (bands at 199 k-points) to 11 s (bands at 320 k-points) on 16 vCPUs (AMD EPYC), summing to 39 s.", "BoltzTraP2, band interpolation and Boltzmann transport (12 atoms, 6 bands, 366 irreducible k-points): 3 s on 4 vCPUs (AMD EPYC).", "Together these used 12 vCPU-minutes."]}}